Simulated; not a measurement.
{"formula": "CsZnAlF6", "space_group": "Imma", "property": "Bader charges", "method": {"name": "r²SCAN, with Bader's analysis of the density", "program": "our DFT code", "known_error": "In our tests on over 100 crystals, our DFT code's and VASP's mean charges of an element differed by 0.01 e in the median, and by about 0.3 e at most, in perchlorates, where our DFT code's match a calculation with all the electrons."}, "notes": ["Sites are numbered by element in the order of the structure's list, and are given only where an element's atoms differ by 0.05 e or more.", "A Bader charge is not an oxidation state: in a salt it's usually smaller, and in an alloy it also counts how the atoms share the space.", "Our own script averages the atoms' charges, and gives any maximum of the density on a bond between two like atoms of a non-metal or metalloid to those atoms.", "The remaining notes are on the crystal's structure and ground state.", "The gap of a halide in r²SCAN is typically 25 to 35% too narrow, by our tests."], "values": {"mean_charges_e": {"Cs": 0.95, "Zn": 1.54, "Al": 2.64, "F": -0.85}, "charges_of_unlike_sites_e": {"F1": -0.9, "F2": -0.79, "F3": -0.86}, "mean_basin_volumes_Å3": {"Cs": 35.5, "Zn": 8.5, "Al": 3.0, "F": 13.8}}, "structure": {"cell": {"a": 7.079, "b": 7.234, "c": 10.142}, "sites": [["Cs", "4e", 0, 0.25, 0.6202], ["Zn", "4a", 0, 0, 0], ["Al", "4c", 0.25, 0.25, 0.25], ["F", "4e", 0, 0.25, 0.2955], ["F", "4e", 0, 0.25, 0.9201], ["F", "16j", 0.2102, 0.0738, 0.1287]], "relaxed_in": "r²SCAN", "starting_structure": "a calculated one from the Alexandria database"}, "ground_state": {"method": "r²SCAN", "program": "our DFT code", "energy_above_hull_meV_per_atom": 0, "magnetic_order": "none"}, "run_times": {"this_property": ["Our DFT code, r²SCAN single point with Bader charges (18 atoms, 144 k-points): 48 s on 4 vCPUs (Intel Xeon)."]}}